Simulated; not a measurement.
{"formula": "Nb4VGe3", "space_group": "I4/mcm", "property": "electric field gradients and quadrupole couplings", "method": {"name": "r²SCAN", "program": "dft", "known_error": "In our tests on 74 crystals, none a known magnet or with a U, 83 quadrupole couplings lay typically 10% from the measured ones, but small ones can be far off, and in four salts with nearly degenerate d orbitals Fe's Mössbauer splittings were mostly 1.6 to 3 times too large."}, "notes": ["The gradients are for atoms at rest. Vzz is the tensor's principal value of largest size. A coupling is the size of eQVzz/h, for the isotope's tabulated quadrupole moment Q (Stone, IAEA, INDC(NDS)-0833, 2021). A site's number counts its element's sites in the structure's order.", "The gradients are those of the magnetic state, whose order, uneven filling of the orbitals or slight distortion can give a site a gradient or an asymmetry that the structure's symmetry forbids. Where it makes a site's atoms differ, the largest is given. An NQR line leaves out the hyperfine field of that order, which would split it."], "caution": "Some of these results are doubtful; see the notes after them.", "values": {"sites": {"Nb": {"Vzz_1e21_V_per_m2": 1.72, "asymmetry": 0.28, "Vzz_axis": "at right angles to c", "isotope": "93Nb", "quadrupole_coupling_size_MHz": 13.3, "highest_NQR_line_MHz": 2.2}, "V": {"Vzz_1e21_V_per_m2": -4.02, "asymmetry": 0.0, "isotope": "51V", "quadrupole_coupling_size_MHz": 5.06, "highest_NQR_line_MHz": 1.08}, "Ge1": {"Vzz_1e21_V_per_m2": 10.3, "asymmetry": 0.0, "isotope": "73Ge", "quadrupole_coupling_size_MHz": 48.8, "highest_NQR_line_MHz": 8.14}, "Ge2": {"Vzz_1e21_V_per_m2": 5.95, "asymmetry": 0.22, "isotope": "73Ge", "quadrupole_coupling_size_MHz": 28.2, "highest_NQR_line_MHz": 4.68}}}, "structure": {"cell": {"a": 10.116, "c": 5.017}, "sites": [["Nb", "16k", 0.079, 0.2224, 0], ["V", "4b", 0, 0.5, 0.25], ["Ge", "4a", 0, 0, 0.25], ["Ge", "8h", 0.1582, 0.6582, 0]], "relaxed_in": "r²SCAN", "starting_structure": "a calculated one, made by putting other elements into a structure from the Materials Project or the Crystallography Open Database and relaxing it with the learned potential PET-OMat"}, "ground_state": {"method": "r²SCAN", "program": "dft", "energy_above_hull_meV_per_atom": 0, "magnetic_order": "antiferromagnetic"}, "notes_on_the_results": {"notes": ["By Löwdin's projections, Nb's d orbitals hold 4.39 electrons, and dxy + dx²−y² − (dxz + dyz)/2 − dz² is +0.09, with z along the axis of Vzz. These counts move charge from anions to cations, so they compare only between sites with like neighbours, and to about 0.03 electron. A positive imbalance makes Vzz more positive, but uneven p orbitals, which aren't counted, often outweigh it.", "At V, Ge1 and Ge2, a coarser mesh of k-points may change the gradient by up to a quarter, or by 0.04 × 10²¹ V/m² where it is small.", "The remaining notes are on the crystal's structure and ground state.", "Only some starts reach its moments, and DFT often gives such a metal moments that the real one lacks, so this one's may not be real."]}, "run_times": {"this_property": ["r²SCAN single point with electric field gradients, 2 runs (16 atoms, spin-polarised): 89 s (360 k-points) and 1.9 min (1,029 k-points) on 16 vCPUs (AMD EPYC).", "r²SCAN single point (16 atoms, 360 k-points, spin-polarised): 2.0 min on 16 vCPUs (AMD EPYC).", "Together these used 86 vCPU-minutes."]}}